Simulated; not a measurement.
{"film": "amorphous In–Ga–Zn oxide (In:Ga:Zn = 1:2:1)", "defect": "one added H", "series": "Added H atoms in amorphous In–Ga–Zn oxide (In:Ga:Zn = 1:2:1), from site to site", "method": "Plane-wave PAW DFT in our DFT code, at the one k-point (¼, ¼, ¼) and at the film's own fixed lattice. r²SCAN found the structures, with the middle of a smooth cutoff at 330 eV in the searches and then at 540 eV. HSE06, DD-PBE0 and HISS are single points at those structures, at 510 eV. DD-PBE0 has 1/ε∞ = 0.287 of exact exchange, by the film's calculated ε∞, and HISS is a double range-separated hybrid. An even number of electrons was relaxed without spin, and then tested for a lower magnetic state in r²SCAN, but in the hybrids only at saddles with a narrow gap. \"HSE06, relaxed\" is no single point, but has each structure converged again in HSE06. At each charge DFT relaxed starting structures about the site, and for a full shell that stayed there a learned potential proposed more. The lowest form at the site was taken, which needn't be the lowest in the cell. Where hops were searched, it then settled, step by step, into any lower minimum that it reaches with its electrons kept, either over less than 0.2 eV or, if that minimum is no hop away, by a way no higher than its lowest hop. Values are for the settled form unless they say otherwise. H was searched throughout one sphere, of radius 3.5 Å about an O, so its forms lie at different places. At +1 it's a hydroxyl. At −1 it was searched as H⁻ on metal, and separately as a hydroxyl beside two electrons that metals trap within 4.2 Å of the H, and a level takes the lower of those in each method unless it says otherwise. That second search mostly began by drawing two metals together as the O between them made way. It had no learned potential, hops or settling, so how fast its form arises is unknown, and charge 0 wasn't started from it. A formation energy has the Fermi level at the conduction edge, counts O from ½O₂ and H from ½H₂ at rest, and has Kumagai and Oba's correction for a charge's images. A level (q/q′) is the Fermi level at which those charges tie. Levels are counted from the same method's conduction edge in the perfect cell, with its atoms at rest, so a negative one is in the gap and a positive one in the band. That edge is at Γ, from a 2×2×2 mesh. Electrons that spread over more than a quarter of the atoms are the band's, and give no value. Atoms' shares and charges, lengths and harmonic wavenumbers are r²SCAN's. A free energy adds the ideal gas and three modes for each atom that comes or goes, and no other change in the film's vibrations or edges. To see whether the glass itself had relaxed, each full shell's form was undone, with any missing O put back in the best of up to 25 holes. A form one hop away wasn't, and may include such a gain. It's the end of one of the lowest few hops, and others may end lower. In, Ga and Zn count as bonded to O within 2.65, 2.35 and 2.5 Å, and to H within 2.45, 2.2 and 2.25. A bond to O is broken or made if it passes that by 0.15 Å on both sides. Coordinates are in Å from the O, the vacant site, the H or the middle of two H.", "film's_making": "The film is modelled by 8 cubic, periodic and stoichiometric cells of 171 atoms, with no surface and no hydrogen of their own. A learned potential cooled each from a melt, at 10 K/ps from 1,900 to 700 K, at no pressure. r²SCAN relaxed the cells to zero pressure, though a cube keeps a shear stress of about 1 GPa, and aged them: it put a vacancy (neutral, and +2) or a proton at each O, or a hydride beside each metal atom, relaxed, undid that and relaxed again, and kept any form that was over 0.04 eV lower with no O–O or metal–metal bond. A wider search can still find lower ones. A sputtered or ALD film isn't made so, and its structure may differ.", "known_errors": "At 34 sites r²SCAN's search was repeated with twice the effort and another seed. Of their 60 forms, 49 kept their energy within 0.05 eV. Seven came out lower, by up to 0.4 eV (about 30% of r²SCAN's gap), and four higher, by up to 0.75. Forms in five compositions were relaxed again in cells eight times as large, in r²SCAN at the lower cutoff and with no new search. Some bare vacancies then gave their electrons to the band, and fell by 0.4 to 1.5 eV (30% of r²SCAN's gap or more), so the small cell can hold forms that a film wouldn't. They were all three neutral ones whose filled level lay within 0.3 eV of the conduction edge, three of 13 from there to 0.7, and seven of nine at +1 within 0.6, but none of 13 deeper forms. With electrons kept at the defect, 39 levels moved by 0.05 eV (root mean square; 4% of that gap), and 81 formation energies by 0.06, but 20 others, in which more than five atoms move over 0.5 Å, by 0.18 (15%). At the same structures, 16 r²SCAN levels differed in VASP by 0.04 eV, and 40 formation energies by 0.07 (root mean squares; 3 and 5% of the gap). From each method's conduction edge, 29 levels lay on average 0.57 eV higher in r²SCAN than in the RPA with G₀W₀'s edge, and 0.40 higher in HSE06 (19 and 14% of G₀W₀'s gap). DD-PBE0's and HISS's differed from the RPA's by 2 and 5% of it (root mean squares), though their gaps are 17% wider. Those tests were made before the hydroxyl was searched at −1. With about twice the starts its energy stayed within 0.05 eV at 17 of 24 sites, fell at six, by up to 0.3 eV (about 25% of r²SCAN's gap), and rose at one, by 0.4. A site then also starts from the whole cell's other minima, which lowered about one in eight, by a median of 0.3 eV and up to 1.2. Others may be missed by as much. In cells eight times as large, 20 forms with two electrons trapped beside one H were relaxed again too. Five of the nine whose filled level lay over r²SCAN's conduction edge or within 0.3 eV of it gave them to the band, but none of 11 deeper ones. With their electrons kept, their levels moved by 0.05 eV (root mean square; 3% of r²SCAN's gap). With the hydroxyl, 13 r²SCAN levels differed in VASP by 0.02 eV (2% of the gap), and 11 lay on average 0.57 eV over the RPA's, HSE06's 0.36 over, DD-PBE0's 0.04 under and HISS's 0.06 over (19, 12, 1 and 2% of G₀W₀'s gap). The correction for images puts its whole charge at the H, which by a model of two point charges lowers its level by about 0.02 eV.", "lab_check": "We found no measured thermodynamic level or formation energy of this defect in an amorphous film, so those and their trends with composition are unchecked. r²SCAN and HSE06 make H a shallow donor in crystalline ZnO, In₂O₃ and β-Ga₂O₃, as H or muonium is observed to be, while DD-PBE0 and HISS put its (+1/−1) level 0.3 eV under β-Ga₂O₃'s conduction edge. In dense amorphous InGaZnO₄ each method makes the lowest H⁺ stabler than the lowest H⁻ up to the conduction edge, in all eight cells, and in HSE06 no neutral atom was stable at any of 58 sites, as measured carriers and muons imply. A hydroxyl beside two trapped electrons, which was searched after that check, is stabler than the cell's lowest H⁺ at the edge in one of them in DD-PBE0 and HISS, and in none in r²SCAN or HSE06. With no bar set, H⁻'s filled level there (at the 50 or so sites where it stood out from the valence band) was on average 27% shallower in HSE06 than a measured state that grows with H but may be OH's, and 3 to 6% deeper in HISS and DD-PBE0. Five of hydrogen's harmonic wavenumbers in crystalline ZnO and In₂O₃ were 5.3% from measured ones in r²SCAN (root mean square, with the stretches' anharmonicity taken out), which just misses our bar of 5%. HSE06's gap of amorphous InGaZnO₄ is 21% under measured ones, and DD-PBE0's and HISS's are 8 to 9% over.", "cell": {"atoms": "In18 Ga36 Zn18 O99", "side_Å": 12.88, "film's_density_g/cm³": 5.66}, "site": "cell 2, site 98, an O that was chosen at random, apart from its cell's others", "cell's_gap_eV": {"r²SCAN": 1.57, "HSE06": 2.7, "DD-PBE0": 3.76, "HISS": 3.63, "HSE06, relaxed": 2.75}, "calculated_static_permittivity_in_the_correction": 12.2, "charges": [{"charge": "+1", "starting_structures": "56, of which 13 went to another place or bonding", "hydrogen_is": "a hydroxyl", "hydrogen": [{"nearest_O_Å": 1.003, "next_O_Å": 1.57, "between_those_O_Å": 2.51, "nearest_O's_metals": "Ga at 1.85 Å (4 O), In at 2.11 Å (6 O)", "Bader_charge_e": 0.65}], "from_the_chosen_site_Å": 1.4, "film's_change": {"furthest_move": "O by 1.44 Å", "move_over_0.5_Å": "2 O and 1 Zn", "bonds_broken": "3 Zn–O", "bonds_made": "1 In–O and 1 Zn–O"}, "atoms_within_3.5_Å_xyz": "H 0.00 0.00 0.00; O -0.25 -0.39 -0.89; O 0.81 0.96 0.95; Ga -1.94 -1.00 -1.30; Ga 0.56 2.48 -0.16; In 1.30 -1.66 -1.55; O -1.17 -1.49 1.84; O 2.42 -1.29 0.40; Ga 2.54 0.22 1.36; O -1.23 2.60 -0.47; O -3.06 0.46 -1.09; Ga -0.79 -3.11 0.86; O -1.99 -2.66 -0.57; O 1.32 0.10 -3.13; O 0.76 -3.33 -0.21; Zn -2.46 2.15 1.03", "H's_wavenumbers_cm⁻¹": [2943, 1145, 905], "formation_energy_eV": {"r²SCAN": -1.27, "HSE06": -1.05, "DD-PBE0": -0.62, "HISS": -0.76, "HSE06, relaxed": -1.0}, "of_which_the_images'_correction_in_r²SCAN_eV": 0.11}, {"charge": "0", "searched_without": "any start from the hydroxyl beside trapped electrons, which with one electron may be a form too, and the lowest", "starting_structures": "2, of which 1 gave electrons to the conduction band", "hydrogen_is": "H on metal", "hydrogen": [{"nearest_O_Å": 2.332, "its_metals": "Zn at 1.70 Å (4 O)", "Bader_charge_e": -0.08}], "from_the_chosen_site_Å": 2.72, "film's_change": {"furthest_move": "Ga by 0.92 Å", "move_over_0.5_Å": "1 Ga and 1 Zn", "bonds_broken": "1 Ga–O and 2 Zn–O", "bonds_made": "2 Ga–O and 1 Zn–O"}, "formation_energy_eV": {"r²SCAN": 2.17, "HSE06": 2.51, "DD-PBE0": 2.54, "HISS": 2.59, "HSE06, relaxed": 2.48}}, {"charge": "−1", "searched_as": "H⁻ on metal", "starting_structures": "45, of which 2 went to another place or bonding and 9 gave electrons to the conduction band", "hydrogen_is": "H on metal", "hydrogen": [{"nearest_O_Å": 2.423, "its_metals": "Zn at 1.61 Å (3 O), In at 2.17 Å (5 O)", "Bader_charge_e": -0.46}], "from_the_chosen_site_Å": 3.16, "film's_change": {"furthest_move": "O by 0.93 Å", "move_over_0.5_Å": "4 O, 2 Zn and 1 Ga", "bonds_broken": "2 In–O, 1 Ga–O and 4 Zn–O", "bonds_made": "2 In–O, 2 Ga–O and 2 Zn–O"}, "atoms_within_3.5_Å_xyz": "H 0.00 0.00 0.00; Zn -1.56 0.42 0.05; In 1.64 0.18 1.40; Ga 1.49 0.26 -1.62; O 2.16 -1.03 -0.39; O 0.00 1.29 -2.18; O -1.30 1.29 1.89; O 0.41 -1.15 2.57; O 2.35 1.61 -0.08; O -2.58 -1.04 1.05; O 0.73 -1.44 -2.54; O -0.23 -3.15 0.79; O -2.12 -1.10 -2.23; Ga -1.43 -0.29 2.96; O -3.07 1.37 -0.64", "H's_wavenumbers_cm⁻¹": [1612, 817, 588], "highest_filled_Kohn–Sham_level_with_over_8%_on_H,_where_near_or_over_the_valence_edge_eV": {"r²SCAN": -1.42, "HSE06": -2.42, "DD-PBE0": -3.45, "HISS": -3.24, "HSE06, relaxed": -2.52}, "formation_energy_eV": {"r²SCAN": 0.98, "HSE06": 0.88, "DD-PBE0": 0.42, "HISS": 0.46, "HSE06, relaxed": 0.84}, "of_which_the_images'_correction_in_r²SCAN_eV": 0.05}, {"charge": "−1", "searched_as": "a hydroxyl beside two trapped electrons", "starting_structures": "101, of which 43 gave electrons to the conduction band, 12 went to another place or bonding and 9 trapped their charge elsewhere in the film", "hydrogen_is": "a hydroxyl", "hydrogen": [{"nearest_O_Å": 0.999, "next_O_Å": 1.59, "between_those_O_Å": 2.54, "nearest_O's_metals": "Ga at 1.85 Å (4 O), In at 2.13 Å (5 O)", "Bader_charge_e": 0.64}], "trapped_electrons": {"of_the_highest_filled_level": "Zn with 3 O has 20% (and gains 0.55 e), Zn with 3 O has 17% (and gains 0.39 e), Zn with 3 O has 10% (and gains 0.22 e)", "closest_of_those_metals": "Zn–Zn at 2.47 Å, against 2.86 in the perfect film"}, "from_the_chosen_site_Å": 1.09, "film's_change": {"furthest_move": "O by 1.75 Å", "move_over_0.5_Å": "4 O, 2 Ga and 2 Zn", "bonds_broken": "2 In–O, 3 Ga–O and 6 Zn–O", "bonds_made": "2 In–O, 2 Ga–O and 1 Zn–O"}, "atoms_within_3.5_Å_xyz": "H 0.00 0.00 0.00; O -0.28 -0.47 -0.83; O 0.90 0.92 0.93; Ga -2.00 -1.06 -1.11; Ga 2.57 0.35 0.28; Ga 0.41 2.58 0.11; In 1.21 -1.87 -1.45; O -1.14 -1.40 2.13; O 2.35 0.03 -1.55; O -1.39 2.61 -0.14; O -3.04 0.45 -0.81; O 0.87 -3.12 0.24; O -1.98 -2.69 -0.28; Ga -0.77 -3.06 1.22; O 1.43 2.87 -1.38", "H's_wavenumbers_cm⁻¹": [3001, 1161, 873], "trapped_electrons'_Kohn–Sham_level_eV": {"r²SCAN": -0.53, "HSE06": -1.16, "DD-PBE0": -2.1, "HISS": -1.69, "HSE06, relaxed": -1.19}, "formation_energy_eV": {"r²SCAN": 0.64, "HSE06": 0.5, "DD-PBE0": 0.05, "HISS": 0.08, "HSE06, relaxed": 0.43}, "of_which_the_images'_correction_in_r²SCAN_eV": 0.04, "relaxed_at_+1,_in_r²SCAN_at_the_lower_cutoff": {"over_the_form_given_at_+1_eV": 1.92, "film's_furthest_atom_from_its_first_place_Å": 1.64}}], "level_(+1/−1)_from_the_conduction_edge_eV": {"r²SCAN": 0.95, "HSE06": 0.77, "DD-PBE0": 0.34, "HISS": 0.42, "HSE06, relaxed": 0.71}, "that_level_with_each_form_at_−1_eV": {"searched as H⁻ on metal": {"r²SCAN": 1.13, "HSE06": 0.96, "DD-PBE0": 0.52, "HISS": 0.61, "HSE06, relaxed": 0.92}, "searched as a hydroxyl beside two trapped electrons": {"r²SCAN": 0.95, "HSE06": 0.77, "DD-PBE0": 0.34, "HISS": 0.42, "HSE06, relaxed": 0.71}}, "stable_charge_at_the_conduction_edge,_before_any_hop": {"r²SCAN": "+1", "HSE06": "+1", "DD-PBE0": "+1", "HISS": "+1", "HSE06, relaxed": "+1"}, "those_methods_agree_on_it": true, "notes": ["In the first form at −1, the film doesn't go back once the defect is undone, but in r²SCAN stays 0.15 eV over where it began.", "In the second form at −1, a start whose charge was trapped further off, and so doesn't count as this defect's, lay 0.2 eV lower in the search.", "In the second form at −1, the film doesn't go back once the defect is undone, but in r²SCAN stays 1.06 eV over where it began."], "note_on_the_runs": "A run of rough relaxations has up to four, with the time of all and the steps of the longest.", "run_times": ["rough r²SCAN relaxations of a search, in our DFT code, 33 runs (171 to 172 atoms): 62 to 495 s each on 8 vCPUs (AMD EPYC).", "relaxations with a learned potential, and not DFT, 2 runs (172 atoms): 7 s each on one shared H100.", "r²SCAN relaxation and single point, in our DFT code, 7 runs (171 to 172 atoms): 207 to 517 s each on 8 vCPUs (AMD EPYC, Intel Xeon).", "single points in HSE06, DD-PBE0, HISS, with the search for lower states, in our DFT code, 4 runs (171 to 172 atoms): 51 to 97 s each on one H200.", "HSE06 relaxation and single point, in our DFT code, 4 runs (171 to 172 atoms): 23 to 53 s each on one H200.", "r²SCAN force constants by finite differences, in our DFT code, 3 runs (172 atoms): 238 to 1,090 s each on 8 vCPUs (AMD EPYC, Intel Xeon).", "the molecule H₂ in each method, in our DFT code (2 atoms): 43 s on one H200.", "rough r²SCAN relaxations of a search, in our DFT code, 28 runs (171 to 172 atoms): 152 to 3,073 s each on 4 vCPUs (AMD EPYC, Intel Xeon).", "single points in HSE06, DD-PBE0, HISS, with the search for lower states, in our DFT code (172 atoms): 42 s on one H100.", "HSE06 relaxation and single point, in our DFT code (172 atoms): 26 s on one H100.", "r²SCAN relaxation and single point, in our DFT code (171 atoms): 14 s on one H200.", "single points in r²SCAN, HSE06, DD-PBE0, HISS, with the search for lower states, in our DFT code (171 atoms): 134 s on one H200.", "single points in HSE06, with the search for lower states, in our DFT code (171 atoms): 43 s on one H200."]}